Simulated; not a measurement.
{"formula": "SrMgSn(PO4)2", "space_group": "P-1", "property": "orbital make-up of the electronic states", "method": {"name": "r²SCAN, with Löwdin's projections of the states", "program": "our DFT code", "known_error": "In our tests on 61 crystals, our DFT code and VASP agreed within 0.05 eV on a centre and 1 point on a share nine times in ten, but another choice of orbitals often changes a share by 10 to 60% of itself, and typically moves a centre by 0.1 eV, or by 0.3 for an early metal's d and 0.7 for a metal's p."}, "notes": ["Our DFT code projects the states on free atoms' orbitals, made orthogonal by Löwdin's method, and our own script averages over energy, so counts and shares are approximate.", "A shell's centre is the mean energy of the middle 80% of its filled states, over all its element's atoms, and its marks are the means around their 10% and 90% points. Its count includes its share of the bonds, so a formally empty shell has one too.", "What a shell has below the lowest energy that is counted, as in the 2s bands of N, O and F, is left out, so its count can be short.", "Energies are from the valence-band top, and states are counted down to −12 eV, or −17 for Sn 5s. A shell may have gaps between its marks, so its centre is a mean and needn't be a level. Weight in a distant band can pull a mark far out, and the centre too.", "The shares of the highest filled and the lowest empty state are means over any states that are degenerate with them. Those within 0.3 eV can differ, since a flatter band nearby can outweigh that state.", "The rest of the states lies in shells that aren't named, such as most elements' outer s, or in no orbital, as between the atoms. Most metals' empty p shells aren't projected on, so their neighbours' counts and shares take in part of that weight.", "The empty d shell of Sr is projected on for the shares, and not for the counts.", "The d shell of Sr is wide enough to take in part of the neighbours' states, so its weight in the filled states can be too high.", "These states are calculated without spin–orbit coupling, which would split Sn 5p.", "The remaining notes are on the crystal's structure and ground state.", "The gap in r²SCAN is typically 20 to 30% too narrow, by our tests."], "caution": "The crystal's structure or ground state is in some doubt; see the notes after the results.", "values": {"filled_shells": {"Sn 5s": {"electrons_per_atom": 1.6, "centre_eV": -3.61, "lower_mark_eV": -8.4, "upper_mark_eV": -0.2}, "Sn 5p": {"electrons_per_atom": 1.2, "centre_eV": -3.25, "lower_mark_eV": -6.9, "upper_mark_eV": -0.3}, "P 3p": {"electrons_per_atom": 1.0, "centre_eV": -5.67, "lower_mark_eV": -6.9, "upper_mark_eV": -3.6}, "O 2p": {"electrons_per_atom": 5.1, "centre_eV": -3.47, "lower_mark_eV": -6.9, "upper_mark_eV": -1.3}}, "shares_within_0.3_eV_of_the_valence_band_top_percent": {"O 2p": 41, "Sn 5s": 38, "Sn 5p": 17, "the rest": 3}, "shares_within_0.3_eV_of_the_conduction_band_bottom_percent": {"Sn 5p": 71, "O 2p": 11, "Sr 4d": 2, "Sn 5s": 1, "P 3p": 1, "the rest": 15}, "shares_of_the_highest_filled_state_percent": {"O 2p": 43, "Sn 5s": 36, "Sn 5p": 17, "Sr 4d": 1, "the rest": 3}, "shares_of_the_lowest_empty_state_percent": {"Sn 5p": 73, "O 2p": 11, "Sr 4d": 1, "Sn 5s": 1, "the rest": 15}}, "structure": {"cell": {"a": 5.392, "b": 8.338, "c": 10.251, "alpha": 119.42, "beta": 107.34, "gamma": 87.21}, "sites": [["Sr", "2i", 0.107, 0.2461, 0.5052], ["Mg", "2i", 0.3831, 0.19, 0.8863], ["Sn", "2i", -0.0181, 0.716, 0.878], ["P", "2i", 0.1814, 0.7302, 0.246], ["P", "2i", 0.4484, 0.754, 0.7361], ["O", "2i", 0.0513, 0.2975, 0.8994], ["O", "2i", 0.1625, 0.9044, 0.3923], ["O", "2i", 0.1404, 0.567, 0.2745], ["O", "2i", 0.312, 0.2564, 0.3198], ["O", "2i", 0.3124, 0.9256, 0.7532], ["O", "2i", 0.2394, 0.5892, 0.6327], ["O", "2i", 0.4424, 0.7242, 0.2132], ["O", "2i", 0.5859, 0.7683, 0.9012]], "relaxed_in": "r²SCAN", "starting_structure": "a calculated one from the Materials Project"}, "ground_state": {"method": "r²SCAN", "program": "our DFT code", "energy_above_hull_meV_per_atom": 46, "magnetic_order": "none"}, "notes_on_the_results": {"notes": ["The remaining notes are on the crystal's structure and ground state.", "The crystal's relaxation moved far from the starting structure."]}, "run_times": {"this_property": ["Our DFT code, r²SCAN single point with density of states, 2 runs (26 atoms, 60 k-points, 539-point k-mesh for the density of states): 77 s to 2.0 min each on 16 vCPUs.", "Of these, the runs added for the analysis of the shells (methods run: r²SCAN) used 31 vCPU-minutes.", "Of these, the runs added for the analysis of the band edges (methods run: r²SCAN) used 21 vCPU-minutes.", "A calculation may also rest on runs that weren't added for it."]}}